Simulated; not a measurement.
{"formula": "Zr2Ti3Ni2", "space_group": "C2/m", "property": "plasma frequency and Fermi velocity", "method": {"name": "r²SCAN", "program": "The DFT code and BoltzTraP2 26.3.1", "known_error": "In our tests on 28 metals, its plasma frequencies missed the measured ones by 13% in the median and were mostly too high, most of all in the magnets Fe and FeSn, at 1.7 and 2.6 times the measured."}, "notes": ["BoltzTraP2 interpolated the bands from 1274 irreducible k-points. The sums over the Fermi surface are at 300 K, without spin–orbit coupling. The plasma frequency is Drude's, unscreened. All electrons are taken to have one mean free path λ, which isn't calculated. Correlations that make electrons heavier are left out."], "values": {"plasma_frequency_eV": 2.33, "rms_fermi_velocity_1e5_m_per_s": 2.04, "resistivity_times_mean_free_path_1e-16_ohm_m2": 20.0, "lowest_plasma_frequency_eV": 2.06, "highest_plasma_frequency_eV": 2.55, "resistivity_times_mean_free_path_along_best_axis_1e-16_ohm_m2": 17.5, "resistivity_times_mean_free_path_along_worst_axis_1e-16_ohm_m2": 24.2}, "structure": {"cell": {"a": 10.259, "b": 3.974, "c": 6.677, "beta": 119.03}, "sites": [["Zr", "4i", 0.3599, 0, 0.2075], ["Ti", "2a", 0, 0, 0], ["Ti", "4i", 0.1294, 0, 0.4613], ["Ni", "4i", 0.3619, 0, 0.7934]], "relaxed_in": "r²SCAN", "starting_structure": "a calculated one from the Alexandria database"}, "ground_state": {"method": "r²SCAN", "program": "dft", "energy_above_hull_meV_per_atom": 55, "magnetic_order": "none"}, "notes_on_the_results": {"notes": ["The plasma frequency is 2.55 eV normal to the ab plane, 2.36 along b and 2.06 along a, with a root mean square of 2.33. On their own k-mesh, these sums have 0.85 states per eV and atom at the Fermi level.", "The resistivity times λ is 17.5 × 10⁻¹⁶ Ω m² at 8° from the normal to the ab plane, 19.4 along b and 24.2 at 8° from a, with a harmonic mean of 20.0."]}, "run_times": {"this_property": ["r²SCAN single point with band energies, 5 runs (7 atoms, 400 k-points): from 9 s (bands at 186 k-points) to 17 s (bands at 1,274 k-points) on 16 vCPUs (AMD EPYC), summing to 61 s.", "BoltzTraP2, band interpolation and Boltzmann transport, 3 runs (7 atoms, 6 bands): from 4 s (186 irreducible k-points) to 10 s (1,274 irreducible k-points) on 4 vCPUs (AMD EPYC), summing to 19 s.", "Together these used 18 vCPU-minutes."]}}